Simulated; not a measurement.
{"formula": "BaSr2MgSi2O8", "space_group": "P-3m1", "property": "pair of antisites", "of": {"defect": "Ba and Sr on each other's sites", "charge": 0}, "method": {"name": "r²SCAN supercell, relaxed in a fixed cell", "program": "dft", "known_error": "It wasn't checked against measurement; in our tests larger cells changed it by up to 0.52 eV, and may change it by more where the two atoms aren't neighbours or leave their sites."}, "notes": ["Two nearby atoms of unlike elements, from among Ba, Mg, Si and Sr, were exchanged in a supercell of 112 atoms that repeats every 11.0 Å, and all atoms were relaxed in the fixed cell.", "Only the neutral defect was calculated, though in a crystal with a gap a charged one may cost less.", "The remaining notes are on the crystal's structure and ground state.", "The gap in r²SCAN is typically 20 to 30% too narrow, by our tests."], "values": {"energy_to_exchange_two_nearby_atoms_eV": 0.72}, "structure": {"cell": {"a": 5.495, "c": 7.02}, "sites": [["Ba", "1a", 0, 0, 0], ["Sr", "2d", "1/3", "2/3", 0.3381], ["Mg", "1b", 0, 0, 0.5], ["Si", "2d", "1/3", "2/3", 0.7706], ["O", "2d", "1/3", "2/3", 0.9988], ["O", "6i", 0.1751, 0.8249, 0.6771]], "relaxed_in": "r²SCAN", "starting_structure": "a calculated one from the Materials Project"}, "ground_state": {"method": "r²SCAN", "program": "dft", "energy_above_hull_meV_per_atom": 0, "magnetic_order": "none"}, "notes_on_the_results": {"notes": ["The cheapest pair is Ba–Sr (3.96 Å), whose exchange takes 0.72 eV.", "The mean distance to the atoms that were nearest to each site goes from 2.81 to 2.75 Å with Sr on Ba's site (6 O) and from 2.38 to 2.44 Å with Ba on Sr's site (1 O).", "The crystal's gap in r²SCAN is 5.76 eV, and the swap leaves no level deep in it, and no free electrons or holes.", "A learned potential (PET-OMat) gave DFT its first guess. It also pushed the atoms around this pair to look for other minima, and the lowest that it reached in that way led DFT to the same energy as another starting structure. Further pairs were relaxed only with that potential, which puts Mg–Sr (3.37 Å), Mg–Si (3.70 Å), Ba–Mg (3.51 Å) and 3 more higher, though it can misrank them."]}, "run_times": {"this_property": ["The learned potential PET-OMat, relaxations of a supercell with an antisite pair (112 atoms, 7 defect positions): 2.1 min on 16 vCPUs (Intel Xeon).", "r²SCAN relaxation in a fixed cell, 3 runs (112 atoms, 9 k-points): from 83 s to 1.8 min (both of those: 5 steps) on 16 vCPUs (AMD EPYC), summing to 4.6 min.", "r²SCAN single point, 5 runs (112 atoms): from 72 s to 2.2 min (both of those: 9 k-points, spin-polarised) on 16 vCPUs (AMD EPYC), summing to 7.5 min.", "r²SCAN single point, 2 runs (14 atoms): 6 s (72 k-points) and 13 s (144 k-points) on 4 vCPUs (AMD EPYC).", "Together these used 3.8 vCPU-hours.", "Its runs, timed or not, include those on the perfect crystal."]}}